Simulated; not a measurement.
{"formula": "Ti6InBi", "space_group": "Amm2", "property": "orbital make-up of the electronic states", "method": {"name": "r²SCAN, with Löwdin's projections of the states", "program": "our DFT code", "known_error": "In our tests on 61 crystals, our DFT code and VASP agreed within 0.05 eV on a centre and 1 point on a share nine times in ten, but another choice of orbitals often changes a share by 10 to 60% of itself, and typically moves a centre by 0.1 eV, or by 0.3 for an early metal's d and 0.7 for a metal's p."}, "notes": ["Our DFT code projects the states on free atoms' orbitals, made orthogonal by Löwdin's method, and our own script averages over energy, so counts and shares are approximate.", "A shell's centre is the mean energy of the middle 80% of its filled states, over all its element's atoms, and its marks are the means around their 10% and 90% points. Its count includes its share of the bonds, so a formally empty shell has one too.", "Energies are from the Fermi level, and states are counted down to −17 eV. A shell may have gaps between its marks, so its centre is a mean and needn't be a level. Weight in a distant band can pull a mark far out, and the centre too.", "Densities of states are of both spins, and are converged to about 5%, except beside narrow peaks and in dips. Those at the Fermi level are averaged over about 0.1 eV, so beside a steep edge they take in its tail.", "The rest of the states lies in shells that aren't named, such as most elements' outer s, or in no orbital, as between the atoms. Most metals' empty p shells aren't projected on, so their neighbours' counts and shares take in part of that weight.", "These states are calculated without spin–orbit coupling, which would split Bi 6p and In 5p.", "The remaining notes are on the crystal's structure and ground state.", "r²SCAN can give a metal moments that are too large, or that the real one lacks, and can choose the wrong order."], "caution": "The crystal's structure or ground state is in some doubt; see the notes after the results.", "structure": {"cell": {"a": 4.773, "b": 6.231, "c": 9.963}, "sites": [["Ti", "2a", 0, 0, 0], ["Ti", "2b", 0.5, 0, 0.2654], ["Ti", "4d", 0, 0.2572, 0.2222], ["Ti", "4e", 0.5, 0.2624, 0.0423], ["In", "2a", 0, 0, 0.4633], ["Bi", "2b", 0.5, 0, 0.8012]], "relaxed_in": "r²SCAN", "starting_structure": "a calculated one from the Alexandria database"}, "values": {"filled_shells": {"Ti 3d": {"electrons_per_atom": 3.0, "centre_eV": -1.21, "lower_mark_eV": -3.3, "upper_mark_eV": -0.3}, "In 5s": {"electrons_per_atom": 1.2, "centre_eV": -6.31, "lower_mark_eV": -7.1, "upper_mark_eV": -3.8}, "In 5p": {"electrons_per_atom": 2.9, "centre_eV": -2.35, "lower_mark_eV": -4.7, "upper_mark_eV": -0.8}, "Bi 6s": {"electrons_per_atom": 1.6, "centre_eV": -12.16, "lower_mark_eV": -12.3, "upper_mark_eV": -9.6}, "Bi 6p": {"electrons_per_atom": 3.8, "centre_eV": -3.93, "lower_mark_eV": -5.3, "upper_mark_eV": -1.9}}, "mean_states_per_eV_per_atom_in_ranges_from_the_fermi_level": {"−1.5 to 0 eV": 1.07, "−0.3 to 0 eV": 0.92, "0 to 0.3 eV": 0.69, "0 to 1.5 eV": 1.01}, "shares_at_the_fermi_level_percent": {"Ti 3d": 89, "In 5p": 3, "Bi 6p": 1, "the rest": 6}}, "ground_state": {"method": "r²SCAN", "program": "our DFT code", "energy_above_hull_meV_per_atom": 9, "magnetic_order": "antiferromagnetic"}, "notes_on_the_results": {"notes": ["Within 1.5 eV of the Fermi level the density of states, per eV and atom and averaged over about 0.1 eV, is highest (1.75) at −0.70 eV. It stays above half of that from −1.08 to −0.08 eV. Within 1.5 eV of the Fermi level it is lowest (0.49) at −1.30 eV.", "The remaining notes are on the crystal's structure and ground state.", "The crystal's relaxation moved far from the starting structure.", "The crystal lies 9 meV per atom above another structure of this formula, one from OQMD in space group Pm-3."]}, "run_times": {"this_property": ["Our DFT code, r²SCAN single point with density of states (16 atoms, 192 k-points, 1,078-point k-mesh for the density of states, spin-polarised): 3.7 min on 16 vCPUs (AMD EPYC)."]}}